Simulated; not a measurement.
{"formula": "Zr4Ir2N", "space_group": "Fd-3m", "property": "electron–phonon coupling and superconductivity", "method": {"name": "An attempt at harmonic phonons and their coupling to the electrons by linear response in PBEsol, with spin–orbit coupling", "program": "dft", "known_error": "In our tests on 11 heavy superconductors it gave 0.4 to 3.4 times the measured transition temperatures, and typically 0.8 times."}, "notes": ["The second relaxation has no spin–orbit coupling.", "It's in PBEsol since we don't run r²SCAN's linear response with spin–orbit coupling."], "values": {"electron_phonon_coupling_lambda": null, "superconducting_temperature_K": null}, "structure": {"origin_choice": 2, "cell": {"a": 12.423}, "sites": [["Zr", "16c", 0, 0, 0], ["Zr", "48f", 0.4414, 0.125, 0.125], ["Ir", "32e", 0.2159, 0.2159, 0.2159], ["N", "16d", 0.5, 0.5, 0.5]], "relaxed_in": "r²SCAN", "starting_structure": "a calculated one from the Materials Project"}, "ground_state": {"method": "r²SCAN", "program": "dft", "energy_above_hull_meV_per_atom": 0, "magnetic_order": "none"}, "notes_on_the_results": {"notes": ["No value is given. In PBEsol it has an imaginary harmonic phonon, of 4.8i meV at Γ. The crystal may distort, or be held by its atoms' own motion, or the functional may be wrong. A mode this small can also come from too few k-points. Over the three modes of that frequency, Ir has 57% of the atoms' mean square displacement and Zr 40%. Of the mean square motion between Ir and its nearest neighbours (Zr), 15% is along the bonds and the rest across them. For the linear response, the crystal was first relaxed again in PBEsol, where its volume is 2.5% smaller."]}, "run_times": {"this_property": ["PBEsol single point, 2 runs (28 atoms): 12 s (3×3×3 k-mesh) and 44 s (6×6×6 k-mesh) on 4 vCPUs (Intel Xeon).", "PBEsol relaxation (28 atoms, 5×5×5 k-mesh, 5 steps): 23 s on 16 vCPUs (Intel Xeon).", "PBEsol+SOC DFPT electron–phonon coupling with its ground state, Boltzmann resistivity and Eliashberg equations, stopped early after an imaginary phonon (28 atoms, 108 k-points, 4-point q-mesh): 50 min on 60 vCPUs (Intel Xeon).", "Together these used 50 vCPU-hours."]}}